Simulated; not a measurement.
{"formula": "BaCeAgSeS2", "space_group": "Cmcm", "property": "band gap", "method": {"name": "HSE06, without phonons or spin–orbit coupling", "program": "dft", "known_error": "We have no test on such magnets, and in our tests on 44 magnetic insulators of 3d metals HSE06 missed the measured gap by 0.7 eV on average."}, "notes": ["Coordinates of k are in the reciprocal axes of the conventional cell.", "The remaining notes are on the crystal's structure and ground state.", "r²SCAN leaves the 4f electron of trivalent Ce at the Fermi level, which can make an insulator a metal. A partly filled 4f shell has several states in r²SCAN, and a calculation can end in one that is up to 0.1 eV per atom above the lowest.", "r²SCAN+rVV10 can choose the wrong magnetic order, or give one to a crystal that really has none."], "caution": "The crystal's structure or ground state is in some doubt; see the notes after the results.", "values": {"band_gap_eV": 2.55, "gap_type": "indirect", "valence_top_at": "Γ", "conduction_bottom_at": "zone-boundary point k = (0, 1, 0)", "least_direct_gap_eV": 2.71, "least_direct_gap_at": "zone-boundary point k = (0, 1, 0)"}, "structure": {"cell": {"a": 4.243, "b": 13.901, "c": 10.892}, "sites": [["Ag", "4c", 0, 0.4722, 0.25], ["Ba", "4c", 0, 0.7587, 0.25], ["Ce", "4a", 0, 0, 0], ["Se", "4c", 0, 0.0864, 0.25], ["S", "8f", 0, 0.3666, 0.0623]], "relaxed_in": "r²SCAN+rVV10", "starting_structure": "a calculated one from the Open Quantum Materials Database"}, "ground_state": {"method": "r²SCAN+rVV10", "program": "dft", "energy_above_hull_meV_per_atom": 12, "band_gap_eV": 0.76, "magnetic_order": "antiferromagnetic", "kind_of_order_is_decided_in_this_method": false}, "notes_on_the_results": {"notes": ["HSE06 was started in more than one way, since it can stay in whichever state of an open shell it begins with.", "The run that is given began from a filling of the orbitals that a search in PBEsol+U had found, with a U on the d or f orbitals in its semilocal first stage alone.", "It ends 15 meV per atom below the state that HSE06 reaches from r²SCAN+rVV10's moments alone, on the same structure.", "The remaining notes are on the crystal's structure and ground state.", "The magnetic order is undecided, since the states that were compared may fill their orbitals differently."]}, "run_times": {"this_property": ["HSE06 single point with band energies, 2 runs (12 atoms, 24 k-points, bands at 7 k-points, spin-polarised): 7.8 to 15 min each on 16 vCPUs (Intel Xeon).", "PBEsol+U single point (12 atoms, 12 k-points, spin-polarised): 2.8 min on 4 vCPUs (Intel Xeon).", "PBEsol+U single point (12 atoms, 12 k-points, spin-polarised): 15 s on 16 vCPUs (Intel Xeon).", "PBEsol+U search for the lowest filling of the orbitals (12 atoms, 12 k-points, spin-polarised, light settings): 3.7 min on 4 vCPUs (Intel Xeon).", "Together these used 6.6 vCPU-hours."]}}